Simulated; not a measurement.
{"formula": "Mg2ZnAsN", "space_group": "P4/mmm", "property": "band gap under pressure", "method": {"name": "r²SCAN, from cells of slightly less and more volume with the shape and atoms relaxed, at 0 K", "program": "dft", "known_error": "In our tests of r²SCAN on nine mostly stiff crystals without moments, the gap's dE/d ln V was on average 1.0 eV from the measured one and its dE/dP 7 meV per GPa, though a soft crystal's error per GPa can be many times that."}, "caution": "The crystal's structure or ground state is in some doubt; see the notes after the results.", "structure": {"cell": {"a": 4.254, "c": 4.004}, "sites": [["Mg", "2e", 0, 0.5, 0.5], ["Zn", "1a", 0, 0, 0], ["As", "1c", 0.5, 0.5, 0], ["N", "1b", 0, 0, 0.5]], "relaxed_in": "r²SCAN", "starting_structure": "a calculated one from the Alexandria database"}, "values": {"gap_slope_with_pressure_meV_per_GPa": 17.5, "gap_slope_with_log_volume_eV": -1.78, "least_direct_gap_slope_with_log_volume_eV": -3.96, "hydrostatic_bulk_modulus_GPa": 102}, "ground_state": {"method": "r²SCAN", "program": "dft", "energy_above_hull_meV_per_atom": 89, "band_gap_eV": 0.22, "magnetic_order": "none"}, "notes_on_the_results": {"notes": ["With 1% less and more volume (steps of 0.01 in ln V), and the shape and atoms relaxed, the pressure changes by +1.04 and −1.00 GPa, which is a bulk modulus of 102 GPa. Each 1% of volume changes a by 0.37% and c by 0.26%.", "The r²SCAN gap changes by +18 meV when squeezed and by −18 meV when stretched, so dE/d ln V is −1.78 eV and dE/dP is 17.5 meV per GPa.", "The least direct gap changes by +40 meV when squeezed and by −39 meV when stretched, so its dE/d ln V is −3.96 eV and its dE/dP is 38.9 meV per GPa.", "The remaining notes are on the crystal's structure and ground state.", "In r²SCAN, a gap as narrow as this crystal's is often half the real one, or less."]}, "run_times": {"this_property": ["r²SCAN relaxation in a fixed cell, 5 runs (5 atoms, 500 k-points, 1 step): 7 to 8 s each on 4 vCPUs (AMD EPYC), summing to 39 s.", "r²SCAN single point with band energies, 3 runs (5 atoms, 288 k-points, bands at 169 k-points): 7 to 10 s each on 4 vCPUs (AMD EPYC), summing to 27 s.", "Together these used 4.4 vCPU-minutes."]}}